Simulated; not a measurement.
{"material": "CuBe2", "structure_type": "space group Fd-3m", "space_group": "Fd-3m (227)", "method": "Plane-wave PAW DFT, on a perfect, fully ordered crystal. r²SCAN, PBEsol and RPBE each relaxed it at 0 K within its space group, and searched its primitive cell for a lower electronic or magnetic state. Each keeps its own lattice. The main method is r²SCAN, whose lattice and moments any further method takes, with no such search. Spin–orbit coupling is left out unless it's named. The linearised Boltzmann equation was solved with harmonic phonons and their couplings from density-functional perturbation theory. It leaves out thermal expansion, anharmonicity, defects, and scattering by other electrons or by spins. A mean resistivity is that of the mean conductivity. A mean free path is the Fermi surface's ρλ over the resistivity, unless it's weighted by the current.", "lab_check": "This method missed its lab check. At room temperature the main method differed from the measured phonon-limited resistivities of 10 compounds by a factor of 1.6 on average (7 too low). Studies of one compound can differ by 70%. It differed from 16 less certain values, most of which include defects' resistance, by a factor of 1.9 on average (15 too low).", "conventional_cell_by_method": {"r²SCAN": {"a_A": 5.9614}, "PBEsol": {"a_A": 5.9393}, "RPBE": {"a_A": 6.0561}}, "primitive_cell_in_r²SCAN": {"vectors_A": [[0.0, 2.9807, 2.9807], [2.9807, 0.0, 2.9807], [2.9807, 2.9807, 0.0]], "fractional_sites": [["Cu", 0.75, 0.75, 0.75], ["Cu", 0.5, 0.5, 0.5], ["Be", 0.125, 0.125, 0.125], ["Be", 0.125, 0.125, 0.625], ["Be", 0.125, 0.625, 0.125], ["Be", 0.625, 0.125, 0.125]]}, "by_method": {"r²SCAN": {"resistivity_uohm_cm": {"295 K": 4.7, "373 K": 6.62, "673 K": 13.7}, "at_295_K": {"mean_free_path_nm": 28.3, "current_weighted_mean_free_path_nm": 30.8}, "on_the_0_K_Fermi_surface": {"electron_phonon_coupling": 0.171, "transport_coupling": 0.186, "log_mean_phonon_meV": 38.7, "squared_plasma_energy_eV2": 34.6}}, "PBEsol": {"resistivity_uohm_cm": {"295 K": 5.04, "373 K": 7.06, "673 K": 14.6}, "at_295_K": {"mean_free_path_nm": 26.3, "current_weighted_mean_free_path_nm": 28.6}, "on_the_0_K_Fermi_surface": {"electron_phonon_coupling": 0.173, "transport_coupling": 0.188, "log_mean_phonon_meV": 37.8, "squared_plasma_energy_eV2": 33.0}}, "RPBE": {"resistivity_uohm_cm": {"295 K": 5.46, "373 K": 7.6, "673 K": 15.6}, "at_295_K": {"mean_free_path_nm": 24.5, "current_weighted_mean_free_path_nm": 26.6}, "on_the_0_K_Fermi_surface": {"electron_phonon_coupling": 0.182, "transport_coupling": 0.196, "log_mean_phonon_meV": 36.1, "squared_plasma_energy_eV2": 32.5}}}, "mean_resistivity_at_295_K": {"range_across_methods_as_percent_of_their_mean": 15.0, "over_copper's_in_the_same_functional": {"r²SCAN": 2.84, "PBEsol": 3.11, "RPBE": 2.92}}, "convergence_in_r²SCAN_at_295_K": {"meshes": {"electrons": [16, 16, 16], "phonons": [4, 4, 4], "scattering": [16, 16, 16]}, "compared_with": "only a scattering mesh of half the divisions", "largest_change_of_the_resistivity_along_an_axis_percent": -0.2}, "run_times": ["r²SCAN relaxation of the crystal, with a search for lower electronic states, in the DFT code (6 atoms): 22 s on 32 vCPUs (Intel Xeon).", "PBEsol relaxation of the crystal, with a search for lower electronic states, in the DFT code (6 atoms): 27 s on 32 vCPUs (Intel Xeon).", "RPBE relaxation of the crystal, with a search for lower electronic states, in the DFT code (6 atoms): 30 s on 32 vCPUs (Intel Xeon).", "r²SCAN phonons and phonon-limited resistivity, in the DFT code, 2 runs (6 atoms): 378 to 486 s each on 32 vCPUs (AMD EPYC, Intel Xeon).", "PBEsol phonons and phonon-limited resistivity, in the DFT code, 2 runs (6 atoms): 261 to 388 s each on 32 vCPUs (AMD EPYC, Intel Xeon).", "RPBE phonons and phonon-limited resistivity, in the DFT code, 2 runs (6 atoms): 216 to 293 s each on 32 vCPUs (AMD EPYC, Intel Xeon)."]}